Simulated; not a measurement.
{"formula": "Sr3Cu2Fe2O5Se2", "space_group": "I4/mmm", "property": "refractive index and optical absorption", "method": {"name": "r²SCAN by independent particles, moved to HSE06's gap, without excitons, local fields, phonons or spin–orbit coupling", "program": "dft", "known_error": "We have no test on magnets, and in our tests on 54 other crystals with direct gaps over 1.2 eV, it missed the refractive index measured below the gap by 3% on average."}, "notes": ["The onsets share the error of HSE06's gap. In our tests on 44 magnetic insulators of 3d metals, HSE06 missed the measured gap, mostly an edge of absorption, by 0.7 eV on average, and was usually too wide.", "The remaining notes are on the crystal's structure and ground state.", "r²SCAN can choose the wrong magnetic order, or give one to a crystal that really has none."], "caution": "Some of these results are doubtful; see the notes after them.", "structure": {"cell": {"a": 3.943, "c": 27.144}, "sites": [["Sr", "2a", 0, 0, 0], ["Sr", "4e", 0, 0, 0.1367], ["Cu", "4d", 0, 0.5, 0.25], ["Fe", "4e", 0, 0, 0.4311], ["O", "2b", 0, 0, 0.5], ["O", "8g", 0, 0.5, 0.0783], ["Se", "4e", 0, 0, 0.3064]], "relaxed_in": "r²SCAN", "starting_structure": "a calculated one from the Materials Project"}, "values": {"refractive_index_at_long_wavelengths": 2.4, "electronic_permittivity": 5.78, "refractive_index_at_589_nm": 2.6, "refractive_index_at_589_nm_by_polarisation": {"across c": 2.59, "along c": 2.63}, "birefringence_at_long_wavelengths": 0.016, "birefringence_at_589_nm": 0.045, "abbe_number": null, "onset_of_direct_absorption_at_1_per_μm_eV": 2.18, "onset_above_band_gap_eV": 0.21, "onset_of_direct_absorption_at_10_per_μm_eV": 3.45, "direct_absorption_at_589_nm_per_μm": 0.79, "efficiency_of_an_ideal_solar_cell_0.5_μm_thick_by_direct_absorption_percent": 18.1}, "ground_state": {"method": "r²SCAN", "program": "dft", "energy_above_hull_meV_per_atom": 0, "magnetic_order": "antiferromagnetic"}, "notes_on_the_results": {"notes": ["Every transition is moved up by 1.37 eV, which makes the least direct gap 1.98 eV, as in HSE06. That is also its band gap, to within 0.02 eV.", "The transition across r²SCAN's least direct gap is forbidden or nearly so: its Kane energy 2|p|²/m is under 0.01 eV. The first transition at that point whose mean Kane energy is 1 eV or more lies 1.44 eV higher.", "The polarisations' onsets lie close together: their spread, from where one reaches 1 per μm to where all do, is 0.02 eV.", "Up to 9 eV, the mean ε₂, smoothed, has 5 peaks, of which the lowest in energy and the most prominent are 0.89 at 2.9 eV, 4.4 at 3.7 eV, 10 at 5.2 eV and 6.0 at 6.5 eV.", "Light of 589 nm lies above the direct gap, so the index there is the real part of a complex one, which we haven't tested and which can change fast with the wavelength. The mean index rises by 0.0903 from 656 to 486 nm, for an Abbe number of 17.8, which doesn't count, since the crystal absorbs at or near those wavelengths.", "Sunlight (AM1.5G) offers 15.3 mA/cm² above the band gap of 1.97 eV, of which a film 500 nm thick on a mirror, with no reflection at its front, absorbs 11.8. With only the radiative loss of a perfect absorber with that gap, a film's efficiency would be 18.1%. That is as uncertain as the absorption near the edge.", "The shift exceeds the gap that it corrects, so the strength of the absorption near the edge is uncertain. Where that absorption is strong, the index is uncertain too, even at long wavelengths. In a magnet one shift for all transitions is crude, and those within an ion's own shell, which colour many such crystals, are missing.", "The remaining notes are on the crystal's structure and ground state.", "Without a U, the gap in r²SCAN of a compound with moments on an open d shell can be several times too narrow."]}, "run_times": {"this_property": ["HSE06 single point with band energies (28 atoms, 20 k-points, bands at 3 k-points, spin-polarised): 11 min on 16 vCPUs (Intel Xeon).", "r²SCAN single point with independent-particle optics, 2 runs (28 atoms, 100 k-points, spin-polarised): 61 s (1 k-point for the optics, 87 empty bands) and 68 min (138 empty bands) on 16 vCPUs (AMD EPYC).", "Together these used 22 vCPU-hours."]}}